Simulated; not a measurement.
{"formula": "C14H8Cl2N4O2", "space_group": "C2/m", "property": "electric field gradients and quadrupole couplings", "method": {"name": "r²SCAN+rVV10", "program": "dft", "known_error": "In our tests on 74 crystals, 83 quadrupole couplings of various elements lay typically 10% from the measured ones, and within 25% four times in five, though small ones can be far off."}, "notes": ["The gradients are for atoms at rest. Vzz is the tensor's principal value of largest size. A coupling is the size of eQVzz/h, for the isotope's tabulated quadrupole moment Q (Stone, IAEA, INDC(NDS)-0833, 2021). A site's number counts its element's sites in the structure's order.", "Our tests had no ²H, and no ¹⁴N in a molecule. Where water or a CH₃, NH₃ or NH₄ group turns, a measured coupling is an average, and can be far smaller.", "The remaining notes are on the crystal's structure and ground state.", "In a crystal of molecules, the gap in r²SCAN+rVV10 was typically 35 to 45% narrower than by G₀W₀ in our tests."], "caution": "Some of these results are doubtful; see the notes after them.", "values": {"sites": {"C1": {"Vzz_1e21_V_per_m2": -3.28, "asymmetry": 0.36}, "C2": {"Vzz_1e21_V_per_m2": 1.5, "asymmetry": 0.4}, "C3": {"Vzz_1e21_V_per_m2": 3.42, "asymmetry": 0.83}, "C4": {"Vzz_1e21_V_per_m2": -3.67, "asymmetry": 0.78}, "C5": {"Vzz_1e21_V_per_m2": -3.12, "asymmetry": 0.08}, "C6": {"Vzz_1e21_V_per_m2": -3.57, "asymmetry": 0.89}, "C7": {"Vzz_1e21_V_per_m2": 1.3, "asymmetry": 0.49}, "C8": {"Vzz_1e21_V_per_m2": -3.14, "asymmetry": 0.39}, "C9": {"Vzz_1e21_V_per_m2": -3.17, "asymmetry": 0.02}, "C10": {"Vzz_1e21_V_per_m2": 3.48, "asymmetry": 0.84}, "C11": {"Vzz_1e21_V_per_m2": 2.56, "asymmetry": 0.12}, "C12": {"Vzz_1e21_V_per_m2": 2.8, "asymmetry": 0.15}, "H1": {"Vzz_1e21_V_per_m2": 2.88, "asymmetry": 0.07, "isotope": "2H", "quadrupole_coupling_size_MHz": 0.199, "highest_NQR_line_MHz": 0.153}, "H2": {"Vzz_1e21_V_per_m2": 2.75, "asymmetry": 0.06, "isotope": "2H", "quadrupole_coupling_size_MHz": 0.19, "highest_NQR_line_MHz": 0.145}, "H3": {"Vzz_1e21_V_per_m2": 2.89, "asymmetry": 0.09, "isotope": "2H", "quadrupole_coupling_size_MHz": 0.199, "highest_NQR_line_MHz": 0.154}, "H4": {"Vzz_1e21_V_per_m2": 2.59, "asymmetry": 0.1, "isotope": "2H", "quadrupole_coupling_size_MHz": 0.179, "highest_NQR_line_MHz": 0.139}, "H5": {"Vzz_1e21_V_per_m2": 2.88, "asymmetry": 0.06, "isotope": "2H", "quadrupole_coupling_size_MHz": 0.199, "highest_NQR_line_MHz": 0.152}, "H6": {"Vzz_1e21_V_per_m2": 2.83, "asymmetry": 0.07, "isotope": "2H", "quadrupole_coupling_size_MHz": 0.196, "highest_NQR_line_MHz": 0.15}, "O1": {"Vzz_1e21_V_per_m2": 17.1, "asymmetry": 0.6, "isotope": "17O", "quadrupole_coupling_size_MHz": 10.6, "highest_NQR_line_MHz": 3.0}, "O2": {"Vzz_1e21_V_per_m2": 16.7, "asymmetry": 0.65, "isotope": "17O", "quadrupole_coupling_size_MHz": 10.3, "highest_NQR_line_MHz": 2.9}, "N1": {"Vzz_1e21_V_per_m2": -8.6, "asymmetry": 0.04, "isotope": "14N", "quadrupole_coupling_size_MHz": 4.25, "highest_NQR_line_MHz": 3.23}, "N2": {"Vzz_1e21_V_per_m2": -8.41, "asymmetry": 0.01, "isotope": "14N", "quadrupole_coupling_size_MHz": 4.16, "highest_NQR_line_MHz": 3.13}, "N3": {"Vzz_1e21_V_per_m2": -8.42, "asymmetry": 0.03, "isotope": "14N", "quadrupole_coupling_size_MHz": 4.16, "highest_NQR_line_MHz": 3.16}, "N4": {"Vzz_1e21_V_per_m2": -8.4, "asymmetry": 0.01, "isotope": "14N", "quadrupole_coupling_size_MHz": 4.15, "highest_NQR_line_MHz": 3.12}, "Cl1": {"Vzz_1e21_V_per_m2": 34.2, "asymmetry": 0.2, "Vzz_axis": "towards a neighbouring C", "isotope": "35Cl", "quadrupole_coupling_size_MHz": 67.5, "highest_NQR_line_MHz": 34.0}, "Cl2": {"Vzz_1e21_V_per_m2": 34.4, "asymmetry": 0.25, "Vzz_axis": "along c (towards a neighbouring C)", "isotope": "35Cl", "quadrupole_coupling_size_MHz": 68.0, "highest_NQR_line_MHz": 34.3}}}, "structure": {"cell": {"a": 18.905, "b": 6.7, "c": 10.677, "beta": 92.76}, "sites": [["C", "4i", 0.03, 0, 0.2824], ["C", "4i", 0.0906, 0, 0.3622], ["C", "4i", 0.0956, 0, 0.112], ["C", "4i", 0.0946, 0, 0.7396], ["C", "4i", 0.1531, 0, 0.3011], ["C", "4i", 0.2235, 0, 0.8645], ["C", "4i", 0.3416, 0, 0.7241], ["C", "4i", 0.3469, 0, 0.8549], ["C", "4i", 0.4058, 0, 0.6673], ["C", "4i", 0.4662, 0, 0.8528], ["C", "8j", 0.1258, 0.1811, 0.7718], ["C", "8j", 0.1916, 0.1814, 0.8357], ["H", "4i", 0.0877, 0, 0.4629], ["H", "4i", 0.0972, 0, 0.0105], ["H", "4i", 0.2917, 0, 0.6704], ["H", "4i", 0.4829, 0, 0.0953], ["H", "8j", 0.0985, 0.3184, 0.7461], ["H", "8j", 0.2187, 0.3187, 0.8611], ["O", "4i", 0.0325, 0, 0.6632], ["O", "4i", 0.2904, 0, 0.9265], ["N", "4i", 0.0315, 0, 0.1584], ["N", "4i", 0.1576, 0, 0.1772], ["N", "4i", 0.4088, 0, 0.9197], ["N", "4i", 0.4685, 0, 0.7281], ["Cl", "4i", 0.2323, 0, 0.3901], ["Cl", "4i", 0.4056, 0, 0.5055]], "relaxed_in": "r²SCAN+rVV10", "starting_structure": "a measured one from the Crystallography Open Database"}, "ground_state": {"method": "r²SCAN+rVV10", "program": "dft", "energy_above_hull_meV_per_atom": 343, "magnetic_order": "none"}, "notes_on_the_results": {"notes": ["By Löwdin's projections, Cl1's p orbital along the axis of Vzz holds 1.27 electrons, and the two across it 1.93 each on average; Cl2's p orbital along the axis of Vzz holds 1.27 electrons, and the two across it 1.92 each on average. These counts move charge from anions to cations, so they compare only between sites with like neighbours, and to about 0.03 electron. In our tests such counts followed large changes of a gradient, but not always those of about 10%.", "Where the asymmetry is near 1, Vzz's sign and axis say little.", "The remaining notes are on the crystal's structure and ground state.", "Its volume ends 6% smaller than in the measured structure from which it began. The calculation leaves out thermal and zero-point expansion."]}, "run_times": {"this_property": ["r²SCAN+rVV10 single point with electric field gradients (60 atoms, 60 k-points): 12 s on 16 vCPUs (AMD EPYC).", "r²SCAN+rVV10 single point (60 atoms, 60 k-points): 29 s on 16 vCPUs (AMD EPYC).", "Together these used 11 vCPU-minutes."]}}